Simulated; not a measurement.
{"formula": "CaICl2", "space_group": "P-1", "property": "orbital make-up of the electronic states", "method": {"name": "r²SCAN+rVV10, with Löwdin's projections of the states", "program": "our DFT code", "known_error": "In our tests on 61 crystals, our DFT code and VASP agreed within 0.05 eV on a centre and 1 point on a share nine times in ten, but another choice of orbitals often changes a share by 10 to 60% of itself, and typically moves a centre by 0.1 eV, or by 0.3 for an early metal's d and 0.7 for a metal's p."}, "notes": ["Our DFT code projects the states on free atoms' orbitals, made orthogonal by Löwdin's method, and our own script averages over energy, so counts and shares are approximate.", "A shell's centre is the mean energy of the middle 80% of its filled states, over all its element's atoms, and its marks are the means around their 10% and 90% points. Its count includes its share of the bonds, so a formally empty shell has one too.", "Energies are from the valence-band top, and states are counted down to −17 eV. A shell may have gaps between its marks, so its centre is a mean and needn't be a level. Weight in a distant band can pull a mark far out, and the centre too.", "The shares of the highest filled and the lowest empty state are means over any states that are degenerate with them. Those within 0.3 eV can differ, since a flatter band nearby can outweigh that state.", "The rest of the states lies in shells that aren't named, such as most elements' outer s, or in no orbital, as between the atoms. Most metals' empty p shells aren't projected on, so their neighbours' counts and shares take in part of that weight.", "The empty d shell of Ca is projected on for the shares, and not for the counts.", "The d shell of Ca is wide enough to take in part of the neighbours' states, so its weight in the filled states can be too high.", "These states are calculated without spin–orbit coupling, which would split I 5p.", "The remaining notes are on the crystal's structure and ground state.", "The gap of a halide in r²SCAN+rVV10 is typically 25 to 35% too narrow, by our tests.", "With spin–orbit coupling a gap in r²SCAN+rVV10 is usually too narrow, so it needn't be nearer the real one than the gap without."], "caution": "The crystal's structure or ground state is in some doubt; see the notes after the results.", "values": {"filled_shells": {"I 5p": {"electrons_per_atom": 5.0, "centre_eV": -1.84, "lower_mark_eV": -4.1, "upper_mark_eV": -0.3}, "Cl 3p": {"electrons_per_atom": 5.8, "centre_eV": -3.25, "lower_mark_eV": -4.0, "upper_mark_eV": -2.6}}, "shares_within_0.3_eV_of_the_valence_band_top_percent": {"I 5p": 99, "the rest": 1}, "shares_within_0.3_eV_of_the_conduction_band_bottom_percent": {"I 5p": 92, "Cl 3p": 1, "the rest": 7}, "shares_of_the_highest_filled_state_percent": {"I 5p": 99, "Cl 3p": 1}, "shares_of_the_lowest_empty_state_percent": {"I 5p": 90, "the rest": 9}}, "structure": {"cell": {"a": 4.137, "b": 6.96, "c": 9.639, "alpha": 82.93, "beta": 84.15, "gamma": 90.2}, "sites": [["Ca", "2i", 0.2494, 0.2515, -0.0068], ["I", "2i", 0.1052, 0.824, 0.4776], ["Cl", "2i", 0.2163, 0.5526, 0.151], ["Cl", "2i", 0.2875, 0.9317, 0.8571]], "relaxed_in": "r²SCAN+rVV10", "starting_structure": "a calculated one from the Alexandria database"}, "ground_state": {"method": "r²SCAN+rVV10", "program": "our DFT code", "energy_above_hull_meV_per_atom": 85, "magnetic_order": "none"}, "notes_on_the_results": {"notes": ["The remaining notes are on the crystal's structure and ground state.", "Started from a learned potential's guess instead, DFT relaxes the crystal into another form, with space group P-1 and 32.74 Å³ per atom, which is 6 meV per atom lower, and which the energy above the hull doesn't count."]}, "run_times": {"this_property": ["Our DFT code, r²SCAN+rVV10 single point with density of states, 2 runs (8 atoms, 72 k-points, 672-point k-mesh for the density of states): 20 to 41 s each on 16 vCPUs.", "Of these, the runs added for the analysis of the shells (methods run: r²SCAN+rVV10) used 11 vCPU-minutes.", "Of these, the runs added for the analysis of the band edges (methods run: r²SCAN+rVV10) used 5.3 vCPU-minutes.", "A calculation may also rest on runs that weren't added for it."]}}